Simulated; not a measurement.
{"formula": "Co4Pt", "space_group": "Imma", "property": "electric field gradients and quadrupole couplings", "method": {"name": "r²SCAN", "program": "dft", "known_error": "These runs use the DFT code's usual PAW data, as the ground state did."}, "notes": ["The gradients are for atoms at rest. Vzz is the tensor's principal value of largest size. A coupling is the size of eQVzz/h, for the isotope's tabulated quadrupole moment Q (Stone, IAEA, INDC(NDS)-0833, 2021). A site's number counts its element's sites in the structure's order.", "Spin–orbit coupling is left out, which can move the gradients at and beside Pt. In our tests it moved some heavy elements' by next to nothing, and Bi's in Bi₂Se₃ by over half.", "We haven't compared a gradient at Pt with measurement, so the known error doesn't cover it.", "The gradients are those of the magnetic state, whose order, uneven filling of the orbitals or slight distortion can give a site a gradient or an asymmetry that the structure's symmetry forbids. Where it makes a site's atoms differ, the largest is given. An NQR line leaves out the hyperfine field of that order, which would split it.", "The remaining notes are on the crystal's structure and ground state.", "r²SCAN puts the magnetic metals Cr, Fe and Co too low in energy beside many of their compounds, so one that has been made can seem unstable, most of all where that element is among its competing phases.", "r²SCAN can give a metal moments that are too large, or that the real one lacks, and can choose the wrong order."], "caution": "Some of these results are doubtful; see the notes after them.", "values": {"sites": {"Co1": {"Vzz_1e21_V_per_m2": 2.73, "asymmetry": 0.56, "isotope": "59Co", "quadrupole_coupling_size_MHz": 27.7, "highest_NQR_line_MHz": 5.75}, "Co2": {"Vzz_1e21_V_per_m2": -2.87, "asymmetry": 0.26, "isotope": "59Co", "quadrupole_coupling_size_MHz": 29.1, "highest_NQR_line_MHz": 6.2}, "Co3": {"Vzz_1e21_V_per_m2": 3.16, "asymmetry": 0.49, "isotope": "59Co", "quadrupole_coupling_size_MHz": 32.1, "highest_NQR_line_MHz": 6.71}, "Pt": {"Vzz_1e21_V_per_m2": 4.65, "asymmetry": 0.5, "Vzz_axis": "along c (towards a neighbouring Co)"}}}, "structure": {"cell": {"a": 3.917, "b": 5.07, "c": 11.961}, "sites": [["Co", "4a", 0, 0, 0], ["Co", "4e", 0, 0.25, 0.3895], ["Co", "8h", 0, 0.0155, 0.2003], ["Pt", "4e", 0, 0.25, 0.6067]], "relaxed_in": "r²SCAN", "starting_structure": "a calculated one from the Alexandria database"}, "ground_state": {"method": "r²SCAN", "program": "dft", "energy_above_hull_meV_per_atom": 50, "magnetic_order": "ferromagnetic"}, "notes_on_the_results": {"notes": ["By Löwdin's projections in the DFT code, Pt's d orbitals hold 9.08 electrons, and dxy + dx²−y² − (dxz + dyz)/2 − dz² is −0.01, with z along the axis of Vzz. These counts move charge from anions to cations, so they compare only between sites with like neighbours, and to about 0.03 electron. A positive imbalance makes Vzz more positive, but uneven p orbitals, which aren't counted, often outweigh it.", "The gradient at Pt is what is left of large parts that cancel.", "At Co1, Co2 and Co3, a coarser mesh of k-points may change the gradient by up to a quarter, or by 0.04 × 10²¹ V/m² where it is small."]}, "run_times": {"this_property": ["r²SCAN single point with electric field gradients (10 atoms, 3,840 k-points, spin-polarised): 2.2 min on 16 vCPUs (Intel Xeon).", "r²SCAN single point with electric field gradients on a coarser k-mesh as a check (10 atoms, 1,536 k-points, spin-polarised): 74 s on 16 vCPUs (Intel Xeon).", "r²SCAN single point (10 atoms, 960 k-points, spin-polarised): 70 s on 16 vCPUs (Intel Xeon).", "Together these used 73 vCPU-minutes."]}}